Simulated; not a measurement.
{"step": "Ti(CH3CH(CH3)O)3(NH)* → Ti(CH3CH(CH3)O)3* + NH*", "face": "TiN(100)", "about": "Part of a network of reactions for the thermal atomic layer deposition of TiN on itself. The slab was cut from the crystal at rev-vdW-DF2's lattice (a = 4.230 Å), and is 6.4 Å thick, with its lowest 50% of atoms held and N and Ti outermost. In rev-vdW-DF2 it had the lowest surface energy of 6 endings with the film's own formula, of 6 low-index faces that aren't polar, each in its smallest cell. In rev-vdW-DF2's tests of this slab with Cl, CO and an adatom, a finer k-mesh than the energies' moved an energy of adsorption by up to 0.03 eV (1.4%), a wider cell (where the site was the same) by 0.010 eV (0.5%), and more held layers by 0.12 eV (6.2%), where the percentages are of those energies' mean size. Its low work function can bring the program's warning of density in the vacuum, but 7.5 Å more vacuum moved the energies of NH₃, NH₂ and Br by under 0.001 eV (0.1% of their binding). Vibrations are taken on a rigid slab, so by the reduced mass the stretch of a bond to one of its N, other than H's, can be a quarter or more too low.", "method": "Plane-wave PAW DFT in our DFT code. rev-vdW-DF2 made the structures and vibrations, from starts that learned potentials proposed, and r²SCAN+rVV10, optB88-vdW and RPBE are single points on those structures. optB88-vdW is close kin to rev-vdW-DF2, so their agreement shows little, and RPBE has no dispersion, so it binds large fragments too weakly. A star marks what is adsorbed. Each fragment is alone in its cell on a clean face, where a film that grows is crowded and rough. Energies are electronic, with no zero-point energy unless they say so. The slab is Ti60N60, with its lowest 60 atoms held, in a cell of 1.34 nm² by 27.5 Å, with a dipole correction. Its k-mesh is 2×2 shifted for structures and 2×2 shifted for energies, which are extrapolated from a Gaussian smearing of 0.2 eV. Each energy had a search for lower electronic states. rev-vdW-DF2's also tested for a magnet, and the other methods have spin only where it found one. Wavenumbers are with the slab held still, so by the reduced mass the stretch of a bond to one of its atoms is too low, by up to about half where that atom is much the lighter. Reactants and products are each at their lowest found, and apart, from runs that aren't among those timed here. Atoms count as bonded within 1.22 times the sum of their covalent radii plus 0.1 Å, and hollows of different stacking aren't told apart.", "search": "The learned potential PET-MAD began 18 scans and 40 guesses with the bonds half made, and refined the lowest, which it also tried at 24 other places. Another learned potential climbed from 32 copies of the lowest tops. DFT tried 2 of the lowest paths, and a lower one may exist. Moves between sites and conformers are taken to be faster than the step. One calculator jumped between all these structures, which is the likely cause of any warning on its trajectory's energy.", "known_errors": ["Against 15 barriers of small molecules on Ru, Rh, Ir and NiAl, derived from measurements (three are those of functionals that match molecular beams, one of them RPBE), the mean absolute error was 0.41 eV (46% of the mean size) in rev-vdW-DF2, 0.50 (55%) in r²SCAN+rVV10, 0.35 (39%) in optB88-vdW and 0.16 (18%) in RPBE. On average rev-vdW-DF2 put the 7 from the gas 0.56 eV (77%) too low, the 5 splittings on the surface 0.29 eV (31%) too low and the 3 recombinations 0.28 eV (22%) too high. In rev-vdW-DF2, 29 differences between them of over 0.2 eV (0.87 on average) were 58% off, and 86% had the right sign. So rev-vdW-DF2 missed our pass mark (0.2 eV and 25%, with differences under 50% off and 85% right in sign). RPBE met it. Trends between faces are barely tested. No measured case had a halogen, a precursor or a large ligand, or was on Mo or a silicide.", "In all 26 whole reactions that were checked against tabulated enthalpies (of metal halides, carbonyls and RuO₄), all four methods put the way from the gaseous precursor to the film too far uphill, by a mean 1.6 to 1.9 eV a molecule (47% to 57% of the mean size). Their spread doesn't show this error, and how it's shared among the steps is unknown.", "A random 162 steps were searched again on PET-MAD alone, about three times as hard and from another seed. In rev-vdW-DF2 its top was over 0.1 eV lower (about 14% of a typical barrier) in 24, and that much higher in 11. Only 10 of the lower ones were converged saddles that lead to the products, and those were at most 0.5 eV lower.", "As a test of the program alone, VASP made r²SCAN+rVV10 single points on the same structures for 1099 steps of smaller fragments without spin. Its barriers differed from our DFT code's by a mean 0.004 eV (0.6% of their mean size), and by at most 0.03."], "outcome": "The top is a saddle that was converged on DFT's forces, with a negative curvature along its mode. DFT relaxations from its two sides gave the structures before and after it. Those could stop at 0.05 eV/Å, so either may be a shelf and no true minimum.", "top_above_the_reactants_eV": {"rev-vdW-DF2": 2.24, "r²SCAN+rVV10": 2.4, "optB88-vdW": 2.25, "RPBE": 2.0, "range": "0.40 eV, 18% of their mean size (0.16 eV without RPBE)"}, "reaction_energy_eV": {"rev-vdW-DF2": 1.85, "r²SCAN+rVV10": 2.1, "optB88-vdW": 1.87, "RPBE": 1.0, "range": "1.10 eV, 65% of their mean size (0.25 eV without RPBE)", "signs": "agree"}, "rates": {"about": "By transition-state theory, at kT/h over the highest in free energy of the top and the two sides, with no tunnelling, diffusion or count of equivalent paths. Where two fragments meet, a constant is per site, and is to be multiplied by both coverages. The adsorbate's atoms vibrate harmonically on a rigid slab, with imaginary modes and those under 50 cm⁻¹ raised to that, which understates the entropy of what is loosely bound.", "°C": [200, 300, 400], "forward": {"rev-vdW-DF2_zero_point_change_to_the_top_eV": 0.0, "rev-vdW-DF2_prefactor_over_the_top_at_300_°C_per_s": "1.6e+13", "log10_rate_constant_per_s": {"rev-vdW-DF2": [-10.7, -6.5, -3.5], "r²SCAN+rVV10": [-12.4, -7.9, -4.7], "optB88-vdW": [-10.9, -6.6, -3.7], "RPBE": [-8.1, -4.4, -1.8], "range": [4.3, 3.5, 2.9], "range_without_RPBE": [1.7, 1.4, 1.2]}}, "backward": {"rev-vdW-DF2_zero_point_change_to_the_top_eV": 0.01, "rev-vdW-DF2_prefactor_over_the_top_at_300_°C_per_s": "1.6e+11", "log10_rate_constant_per_s": {"rev-vdW-DF2": [7.1, 7.8, 8.2], "r²SCAN+rVV10": [8.0, 8.5, 8.9], "optB88-vdW": [7.1, 7.7, 8.2], "RPBE": [0.5, 2.3, 3.6], "range": [7.5, 6.2, 5.3], "range_without_RPBE": [0.9, 0.8, 0.7]}}}, "in_rev-vdW-DF2": {"apart": {"Ti(CH3CH(CH3)O)3(NH)*": "Ti to 1 N and 4 Ti; O to 1 Ti (×3); N to 1 Ti", "Ti(CH3CH(CH3)O)3*": "Ti to 1 N and 4 Ti; O to 1 Ti (×2)", "NH*": "N to 1 Ti"}, "along_the_path": {"before": {"eV_against_the_top_on_the_structures_mesh": -2.12, "parting_Ti1–N35_Å": 1.89, "bonded": "Ti to 1 N and 4 Ti; O to 1 Ti (×3); N to 1 Ti"}, "top": {"eV_against_the_top_on_the_structures_mesh": 0.0, "parting_Ti1–N35_Å": 3.37, "bonded": "Ti to 1 N and 4 Ti; O to 1 Ti (×3); N to 2 Ti"}, "after": {"eV_against_the_top_on_the_structures_mesh": -0.03, "parting_Ti1–N35_Å": 3.68, "bonded": "Ti to 1 N and 4 Ti; O to 1 Ti (×3); N to 2 Ti"}}, "at_the_top": {"bonds_to_the_slab_Å": {"Ti1–N(s)": [1.93], "Ti1–Ti(s)": [2.75, 2.94, 2.96, 3.15], "O12–Ti(s)": [2.21], "O23–Ti(s)": [2.15], "O34–Ti(s)": [2.11], "N35–Ti(s)": [1.95, 2.31]}, "own_bonds_Å": {"C2–C6": 1.52, "C6–C8": 1.52, "Ti1–O12": 1.95, "C6–O12": 1.43, "C13–C17": 1.52, "C17–C19": 1.52, "Ti1–O23": 1.96, "C17–O23": 1.43, "C24–C28": 1.52, "C28–C30": 1.52, "Ti1–O34": 1.93, "C28–O34": 1.43}, "bader_charge_e": -1.14, "bader_charges_e": {"Ti1": 1.8, "C2": -0.01, "C6": 0.51, "C8": 0.02, "O12": -1.17, "C13": 0.01, "C17": 0.53, "C19": 0.01, "O23": -1.18, "C24": 0.01, "C28": 0.52, "C30": 0.03, "O34": -1.16, "N35": -1.24}, "work_function_eV": {"clean": 3.18, "with_it": 2.73}, "d_band_centre_of_the_bonded_atoms_when_clean_eV": 0.79, "largest_move_of_a_slab_atom_Å": 0.3, "wavenumbers_cm-1": "103i 37 52 53 61 69 79 84 91 104 123 134 143 160 173 185 202 207 222 236 239 258 268 278 286 296 335 344 348 397 400 401 489 499 505 509 514 523 542 648 736 821 824 829 888 890 903 910 910 914 934 935 945 1095 1097 1104 1113 1119 1122 1144 1146 1150 1293 1295 1298 1302 1304 1323 1332 1338 1338 1350 1355 1358 1419 1422 1425 1428 1431 1436 1438 1440 1443 1448 1457 1458 2819 2847 2851 2907 2928 2928 2932 2934 2936 2975 2994 2995 2996 2998 2999 3003 3004 3008 3009 3012 3036 3302", "structure_Å": "Ti1 0.00 0.00 1.96; C2 0.73 -2.34 4.18; H3 1.62 -1.83 3.76; H4 0.14 -1.64 4.79; H5 1.09 -3.14 4.84; C6 -0.12 -2.92 3.05; H7 0.52 -3.59 2.44; C8 -1.33 -3.70 3.55; H9 -1.00 -4.59 4.10; H10 -1.95 -4.02 2.70; H11 -1.95 -3.09 4.23; O12 -0.55 -1.86 2.19; C13 1.00 1.83 4.49; H14 1.53 0.90 4.74; H15 1.14 2.54 5.32; H16 -0.08 1.63 4.42; C17 1.53 2.40 3.18; H18 0.99 3.35 2.95; C19 3.02 2.69 3.27; H20 3.59 1.76 3.47; H21 3.23 3.41 4.09; H22 3.39 3.14 2.34; O23 1.27 1.48 2.12; C24 -2.74 0.02 4.10; H25 -2.64 -0.99 3.69; H26 -3.66 0.06 4.71; H27 -1.88 0.22 4.76; C28 -2.82 1.03 2.96; H29 -3.71 0.79 2.35; C30 -2.95 2.47 3.45; H31 -2.08 2.76 4.06; H32 -3.03 3.16 2.59; H33 -3.86 2.58 4.06; O34 -1.68 0.93 2.10; N35 3.23 -0.94 1.69; H36 3.08 -0.02 2.13; Ti(s) -0.88 -2.04 0.01; Ti(s) 2.17 -1.31 0.09; Ti(s) -1.66 0.95 -0.01; Ti(s) 1.32 1.72 -0.02; N(s) 0.23 -0.17 0.05; Ti(s) 4.83 -0.58 0.05"}}, "notes": ["Whatever has over nine atoms other than H is in a wider cell than the rest. Each energy is taken against its own cell's clean slab."], "run_times": ["a search for a fragment's poses with the learned potential PET-MAD (156 atoms): 1,812 s on 16 vCPUs (Intel Xeon).", "a search for a step's saddles with the learned potential PET-MAD (156 atoms): 6,061 s on 16 vCPUs (Intel Xeon).", "rev-vdW-DF2 search for a saddle and its ends in our DFT code, with the learned potential PET-MAD choosing the steps, 2 runs (156 atoms): 888 to 1,137 s each on 16 vCPUs (AMD EPYC).", "rev-vdW-DF2 relaxation of a slab in our DFT code (120 atoms): 53 s on 16 vCPUs (AMD EPYC).", "rev-vdW-DF2 single point on a slab in our DFT code, with a search for lower electronic states, 3 runs (120 to 156 atoms): 42 to 694 s each on 16 vCPUs (AMD EPYC).", "r²SCAN+rVV10 single point on a slab in our DFT code, with a search for lower electronic states, 2 runs (120 to 156 atoms): 368 to 413 s each on 16 vCPUs (Intel Xeon).", "optB88-vdW single point on a slab in our DFT code, with a search for lower electronic states, 2 runs (120 to 156 atoms): 58 to 69 s each on 16 vCPUs (AMD EPYC).", "RPBE single point on a slab in our DFT code, with a search for lower electronic states, 2 runs (120 to 156 atoms): 42 to 48 s each on 16 vCPUs (AMD EPYC).", "searches for saddles and their ends with a learned potential, and not DFT (156 atoms): 61 s on one shared H100.", "rev-vdW-DF2 force constants of an adsorbate by finite differences in our DFT code, 6 runs (156 atoms): 751 to 6,078 s each on 16 vCPUs (AMD EPYC, Intel Xeon)."]}